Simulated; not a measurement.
{"formula": "Ca2AcPaSe6", "space_group": "R3", "property": "relaxed structure and formation energy", "method": {"name": "r²SCAN+rVV10", "program": "dft", "known_error": "On compounds of Pa to Cm in our tests, with or without rVV10, it missed over 50 measured formation enthalpies by 0.07 to 0.08 eV per atom and 147 volumes by 2.2% on average."}, "notes": ["The values with spin–orbit coupling rest on a further run, with no atom moved. All the others leave it out. With Pa to Cm we haven't tested the coupling's effect on the formation energy against measurement, and it can differ much between functionals and between programs.", "The hull is built from a list of measured and predicted phases of these elements, in the same method. Most of those were relaxed by a learned potential and then loosely by DFT, which in a few left the potential's cell as it was.", "In our tests the cohesive energies of Th to Cm missed by up to 1 eV per atom.", "A label such as Ca1 counts that element's sites, in the structure's order.", "Our list of phases has no other structure of this formula, so none was compared.", "Few compounds of Pa have been made, so a missing competing phase is likelier than usual.", "Actinium and protactinium have no stable isotopes, so this crystal is radioactive.", "The gap in r²SCAN+rVV10 is typically 20 to 30% too narrow, by our tests.", "With spin–orbit coupling a gap in r²SCAN+rVV10 is usually too narrow, so it needn't be nearer the real one than the gap without."], "values": {"formation_energy_eV_per_atom": -1.978, "energy_above_hull_meV_per_atom": 97, "cohesive_energy_eV_per_atom": 5.11, "band_gap_eV": 1.9, "gap_is_direct": true, "least_direct_gap_eV": 1.9, "density_g_per_cm3": 5.43, "volume_Å3_per_atom": 30.93, "magnetic_order": "none", "formation_energy_with_spin_orbit_eV_per_atom": -1.984, "band_gap_with_spin_orbit_eV": 1.67, "least_direct_gap_with_spin_orbit_eV": 1.7, "dimensions_of_bonding": 3, "is_polar": true, "nearest_neighbours_Å": {"Pa–Se": 2.78, "Ca–Se": 2.87, "Ac–Se": 3.03}, "neighbours": {"Ca1": "6 Se (3 at 2.87 and 3 at 2.99 Å) [CaSe₆ octahedron, angles 80 to 99°]", "Ca2": "6 Se (3 at 2.93 and 3 at 3.01 Å) [CaSe₆ octahedron, angles 76 to 105°]", "Ac": "6 Se (3 at 3.03 and 3 at 3.16 Å) [AcSe₆ octahedron, angles 80 to 105°]", "Pa": "6 Se (3 at 2.78 and 3 at 2.79 Å) [PaSe₆ octahedron, angles 83 to 96°]", "Se1": "1 Pa at 2.79 Å, 2 Ca at 2.87 and 3.01 Å and 1 Ac at 3.03 Å", "Se2": "1 Pa at 2.78 Å, 2 Ca at 2.93 and 2.99 Å and 1 Ac at 3.16 Å"}, "shortest_distances_of_other_pairs_Å": {"Ca–Pa": 3.93, "Ca–Ac": 3.97}, "lowest_mixture_of_other_formulas": [{"formula": "CaSe", "space_group": "Fm-3m", "share_of_atoms": 0.4, "formation_energy_eV_per_atom": -2.337, "structure_is_from": "the Materials Project"}, {"formula": "Ac2PaSe5", "space_group": "Pnma", "share_of_atoms": 0.4, "formation_energy_eV_per_atom": -2.171, "structure_is_from": "Alexandria"}, {"formula": "PaSe3", "space_group": "P2_1/m", "share_of_atoms": 0.2, "formation_energy_eV_per_atom": -1.356, "structure_is_by_analogy": true}], "energy_above_that_mixture_meV_per_atom": 97}, "structure": {"cell": {"a": 7.382, "c": 19.663}, "sites": [["Ca", "3a", 0, 0, 0], ["Ca", "3a", 0, 0, 0.4882], ["Ac", "3a", 0, 0, 0.2021], ["Pa", "3a", 0, 0, 0.688], ["Se", "9b", 0.0254, 0.7254, 0.5964], ["Se", "9b", 0.0306, 0.3363, 0.761]], "relaxed_in": "r²SCAN+rVV10", "before_relaxation": {"source": "a calculated one from the Alexandria database", "space_group": "R3", "cell": {"a": 7.449, "c": 19.892}, "sites": [["Ca", "3a", 0, 0, 0], ["Ca", "3a", 0, 0, 0.4901], ["Ac", "3a", 0, 0, 0.2006], ["Pa", "3a", 0, 0, 0.689], ["Se", "9b", 0.0179, 0.7216, 0.5985], ["Se", "9b", 0.0319, 0.3361, 0.7619]]}}, "notes_on_the_results": {"notes": ["DFT reaches this structure both by itself and after a learned potential has taken the relaxation's first steps. No distortion of lower symmetry was looked for, except any that an order of spins or orbitals brings, so the crystal may be unstable against one.", "Through its 6 Se, Ca1 shares a face with 1 Ac, edges with 3 Pa, and corners with 6 Ca (Ca–Se–Ca 125 to 140°) and 3 Ac. Through its 6 Se, Ca2 shares a face with 1 Pa, edges with 3 Ac, and corners with 6 Ca (Ca–Se–Ca 125 to 140°) and 3 Pa. Through its 6 Se, Ac shares a face with 1 Ca, edges with 3 Ca, and corners with 3 Ca and 6 Pa. Through its 6 Se, Pa shares a face with 1 Ca, edges with 3 Ca, and corners with 3 Ca and 6 Ac.", "The formation energy is relative to fcc Ca, fcc Ac, tetragonal Pa and trigonal Se.", "No moments survive from a start with parallel spins.", "The band gap is direct, at a point near k = (0.66, −0.43, 0.16). The conduction bands are as low at the zone-boundary point k = (0, 0.5, 1), to within 0.01 eV. Here k is in the reciprocal axes of the conventional cell."]}, "run_times": {"relaxation_and_ground_state": ["The learned potential PET-MAD, first guess at the structure, which DFT may not use (10 atoms): 12 s on 4 vCPUs (Intel Xeon).", "r²SCAN+rVV10 single point, 4 runs (10 atoms): from 61 s (25 k-points) to 2.6 min (3×3×3 k-mesh, spin-polarised) on 4 vCPUs (Intel Xeon), summing to 7.5 min.", "r²SCAN+rVV10 relaxation, 2 runs (10 atoms): 2.6 min (25 k-points, 4 steps) and 4.9 min (3×3×3 k-mesh, 7 steps) on 4 vCPUs (Intel Xeon).", "r²SCAN+rVV10 single point with band energies, 3 runs (10 atoms, 3×3×3 k-mesh): from 93 s (bands at 38 k-points) to 1.9 min (bands at 41 k-points) on 4 vCPUs (Intel Xeon), summing to 5.1 min.", "r²SCAN+rVV10+SOC single point with band energies, 2 runs (10 atoms, 25 k-points): 65 s (bands at 11 k-points) and 4.5 min (with a search for the band edges over many further k-points) on 16 vCPUs.", "Together these used 2.8 vCPU-hours."]}}